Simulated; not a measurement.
{"formula": "Mg3Si4O10(OH)2", "space_group": "P-1", "property": "Seebeck coefficient against doping and temperature", "of": {"carriers": "electrons"}, "method": {"name": "Boltzmann equation at a constant relaxation time, on HSE06's bands with spin–orbit coupling, as our own script fitted them to its levels and r²SCAN's", "program": "The DFT code and BoltzTraP2 26.3.1", "known_error": "In our only tests with gaps over 1 eV in r²SCAN, on three oxides and TiCoSb, whose gaps reach 2.2 eV, it fell short of all 14 measured coefficients, typically by a third. Our checks add no k-points between the lines that a note describes, so a value can occasionally be off by several times what they show, above all where many bands cross near an edge, as in a supercell."}, "notes": ["Each mass is that of one parabolic band with as many electrons and the same conductivity or Seebeck coefficient.", "The values without an axis are for grains of all orientations side by side. In so low a symmetry the axes are the conductivity's principal ones, which are found anew at each doping and temperature.", "While one sign of carrier conducts, the coefficient depends on how the relaxation time changes with energy, and not on its length. The second set of values has scattering in proportion to the density of states, which in doped crystals missed measurements by more, nearly always falling short, and sometimes had the wrong sign.", "The highest power factor is sought among the dopings of 10¹⁷ to 10²¹ per cm³ that give the coefficient the carriers' own sign, and leave the Fermi level within 0.5 eV of the gap.", "Doping only moves the Fermi level in the static crystal's bands, which is crude at 10²¹ per cm³. Phonon drag and polarons are left out, and whether the crystal can be so doped or so heated isn't calculated.", "The remaining notes are on the crystal's structure and ground state.", "The gap in r²SCAN+rVV10 is typically 20 to 30% too narrow, by our tests."], "caution": "Some of these results are doubtful; see the notes after them.", "values": {"net_doping_per_cm3": [1e+18, 1e+19, 1e+20, 1e+21], "seebeck_coefficient_microvolt_per_K": {"300 K": [-401, -210, -66, null], "600 K": [-490, -295, -121, null], "900 K": [-544, -347, -163, null]}, "seebeck_coefficient_with_scattering_by_density_of_states_microvolt_per_K": {"300 K": [-356, -170, -43, null], "600 K": [-444, -250, -86, null], "900 K": [-496, -300, -122, null]}, "seebeck_coefficient_by_axis_microvolt_per_K": {"best conducting": {"300 K": [-401, -210, -67, null], "600 K": [-491, -295, -122, null], "900 K": [-544, -347, -163, null]}, "second": {"300 K": [-401, -210, -66, null], "600 K": [-490, -295, -122, null], "900 K": [-544, -347, -163, null]}, "third": {"300 K": [-400, -210, -66, null], "600 K": [-490, -295, -121, null], "900 K": [-543, -346, -162, null]}}, "conductivity_over_relaxation_time_1e18_per_ohm_m_s": {"300 K": [0.057, 0.57, 5.5, null], "600 K": [0.056, 0.56, 5.5, null], "900 K": [0.055, 0.55, 5.4, null]}, "conductivity_over_relaxation_time_by_axis_1e18_per_ohm_m_s": {"best conducting": {"300 K": [0.06, 0.6, 5.8, null], "600 K": [0.059, 0.59, 5.7, null], "900 K": [0.058, 0.58, 5.6, null]}, "second": {"300 K": [0.06, 0.59, 5.8, null], "600 K": [0.058, 0.58, 5.7, null], "900 K": [0.057, 0.57, 5.6, null]}, "third": {"300 K": [0.052, 0.52, 5.0, null], "600 K": [0.051, 0.51, 5.0, null], "900 K": [0.05, 0.5, 4.9, null]}}, "fermi_level_above_the_conduction_band_bottom_eV": {"300 K": [-0.05, 0.01, 0.16, null], "600 K": [-0.17, -0.04, 0.14, null], "900 K": [-0.3, -0.11, 0.12, null]}, "conductivity_mass_in_electron_masses": {"300 K": [0.49, 0.49, 0.51, null], "600 K": [0.5, 0.5, 0.52, null], "900 K": [0.51, 0.51, 0.53, null]}, "seebeck_mass_in_electron_masses": {"300 K": [0.49, 0.49, 0.49, null], "600 K": [0.49, 0.49, 0.49, null], "900 K": [0.49, 0.49, 0.5, null]}, "highest_power_factor_over_relaxation_time_1e10_W_per_m_K2_s": {"300 K": 2.9, "600 K": 8.1, "900 K": 15}, "doping_at_that_power_factor_per_cm3": {"300 K": 3e+19, "600 K": 8e+19, "900 K": 2e+20}, "seebeck_coefficient_at_that_power_factor_microvolt_per_K": {"300 K": -132, "600 K": -134, "900 K": -134}, "gap_of_these_bands_eV": 7.29}, "structure": {"cell": {"a": 5.274, "b": 5.273, "c": 9.343, "alpha": 84.03, "beta": 79.78, "gamma": 60.15}, "sites": [["Mg", "1a", 0, 0, 0], ["Mg", "2i", 0.3334, 0.3334, 0.9998], ["H", "2i", 0.0649, 0.3403, 0.7808], ["Si", "2i", 0.2464, 0.9888, 0.2952], ["Si", "2i", 0.4206, 0.6781, 0.7048], ["O", "2i", 0.0335, 0.3379, 0.8854], ["O", "2i", 0.1044, 0.8795, 0.6466], ["O", "2i", 0.2987, 0.9958, 0.1188], ["O", "2i", 0.3689, 0.6717, 0.8812], ["O", "2i", 0.3633, 0.1849, 0.3555], ["O", "2i", 0.4282, 0.6532, 0.3535]], "relaxed_in": "r²SCAN+rVV10", "starting_structure": "a measured one from the Crystallography Open Database"}, "ground_state": {"method": "r²SCAN+rVV10", "program": "dft", "energy_above_hull_meV_per_atom": 0, "magnetic_order": "none"}, "notes_on_the_results": {"notes": ["The bands are r²SCAN's, corrected by a fit to HSE06's own levels at 44 k-points. Near the edges the fit misses a point that is left out of it by about 1 meV, on average.", "The bands have a gap of 7.29 eV, against a gap of 6.16 eV in r²SCAN with spin–orbit coupling.", "Within 0.3 eV of their bottom, the conduction bands have minima at Γ (one valley).", "The sums count the calculated bands' states within 1.2 eV of the band edges, with BoltzTraP2's limit on the Fermi function's argument (fd._FD_XMAX) set to 60. For the second set, our script finds the mean squared velocity at each energy in bins of 0.005 meV, on up to eight randomly shifted k-meshes.", "BoltzTraP2 interpolated the bands from 681 k-points that symmetry leaves distinct, and misses further points near the edges by about 1 meV. The crystal's lattice planes lie up to 9.2 Å apart, so each k-point near a band edge was put on a line of 16 across the zone, at right angles to those planes. As a check, the sums were repeated with lines of half as many, and with a Fourier series that is smoother from one line to the next, each time with other random shifts. That changes the given tables of Seebeck coefficients and conductivities by 1% or less, with a coefficient's size taken as at least 86 μV/K and at most 500.", "A null Seebeck coefficient at one doping is where the Fermi level would lie over 0.5 eV beyond the gap, which wasn't calculated."]}, "run_times": {"this_property": ["r²SCAN single point (21 atoms, 60 k-points): 14 s on 4 vCPUs (AMD EPYC).", "r²SCAN single point (21 atoms, 196 k-points): 12 s on 16 vCPUs (AMD EPYC).", "r²SCAN single point with band energies, 2 runs (21 atoms, 60 k-points): 6 s (bands at 14 k-points) and 15 s (bands at 169 k-points) on 16 vCPUs (AMD EPYC).", "r²SCAN+SOC single point with band energies, 4 runs (21 atoms, 60 k-points): from 10 s (bands at 14 k-points) to 22 s (bands at 99 k-points) on 16 vCPUs (AMD EPYC), summing to 61 s.", "Gaussian-process model of a hybrid's correction to the bands, 3 runs: 1 s each on 4 vCPUs (AMD EPYC), summing to 3 s.", "HSE06+SOC single point with band energies, 2 runs (21 atoms, 24 k-points, light settings): 51 s (bands at 12 k-points) and 2.4 min (bands at 18 k-points) on 16 vCPUs.", "r²SCAN+SOC single point with band energies, 4 runs (21 atoms, 60 k-points): from 92 s to 2.8 min (both of those: bands at 127 k-points) on 16 vCPUs (Intel Xeon), summing to 7.7 min.", "BoltzTraP2, band interpolation and Boltzmann transport, 3 runs (21 atoms, 14 bands): from 49 s to 63 s (both of those: 681 irreducible k-points) on 4 vCPUs (AMD EPYC), summing to 2.8 min.", "BoltzTraP2, band interpolation and search for valleys (21 atoms, 14 bands, 178 irreducible k-points): 8 s on 4 vCPUs (AMD EPYC).", "Together these used 3.5 vCPU-hours."]}}